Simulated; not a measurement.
{"material": "NbB on AlGaN₂(000-1)", "family": "contacts to nitride semiconductors", "design": {"semiconductor": "AlGaN2", "face": "(000-1)", "contact": "NbB"}, "name": "NbB on AlGaN₂(000-1)", "semiconductor": "AlGaN2", "semiconductor_face": "(000-1)", "contact": "NbB", "contact_structure": "relaxed from COD 1511254", "contact_space_group": "Cmcm", "spin": "none, so any magnetic order is left out", "terminating_element": null, "segregated_element": null, "method": "Periodic cells of alternating semiconductor and contact, each with two interfaces and its own orientation of the contact, which takes the strain. The learned potential PET-MAD chose each cell's endings and arrangement. Our DFT code then relaxed all but the semiconductor's middle in r²SCAN (PAW, 480 eV). A barrier joins r²SCAN's Fermi level to the bulk's HSE06 band edges through the electrostatic potential in that middle, with spin–orbit coupling in the valence edge. It is the named face's, and the interface energy is the mean of that face's and the opposite one's. The interface energy is against the bulk semiconductor and the strained contact, whose strain energy is the learned potential's, at the chemical potentials given, which are in the middle of any range that is left free, and against the pure element for any added atoms. That with no reservoir has each cell at the potentials that favour it least, of those that the two crystals allow with the difference between the two mixed elements held as given. A relaxation has settled once its forces are under 0.12 eV/Å and the next step promises under 0.03 eV, or once they are under 0.35 eV/Å and two steps have gained under 0.03 eV.", "check_against_measurements": {"summary": "This method failed its comparison with measurements on such contacts. Against published electron barriers of 13 contacts on GaN and AlN, it was 1.16 eV off (root mean square), though studies of n-type and p-type layers differ by more than that among themselves. Within one study, the difference between two contacts was 1.00 eV off, which is worse than the 0.42 eV of predicting none. AlGaN₂, BN, most compounds and interface energies are unchecked. That comparison came before the search was made to favour stoichiometric faces, and a rerun of most of its cases was still worse than predicting none. The calculated gaps of GaN and AlN are 3.15 and 5.61 eV, against a measured 3.43 (Liu et al., MRS Proceedings) and 6.02 (Physical Review B 82, 075208, 2010). So these values are this method's, and aren't known to be a real contact's.", "properties": {}}, "notes": ["across this face the ordered alloy is a stack of pure planes, and each face is tried with only three of its four endings, so which parent compound's layer the contact meets, and a surplus of up to a plane, needn't be a preference", "on this polar face the barrier is rough, as the potential's slope in the semiconductor's middle is followed in a straight line to the face", "every interface is clean and at 0 K; the search lets the outer 3 to 4 Å of each crystal mix, which for a reactive metal can take up most or all of the contact, as that may be only 11 Å thick", "the search is short and can miss the lowest arrangement, and the barriers have no image lowering or band bending", "the k-mesh is shifted to leave out the zone's centre, so states at a band's very edge aren't sampled; a negative barrier means that the Fermi level lies in the band, and its size is rough", "VASP supplied the band edges' small steps from the k-mesh to the true extrema, and the spin–orbit shift", "the two mixed elements' chemical potentials differ as the energies of formation of AlN and GaN do, or as nearly as the contact allows", "in choosing the cells, any more or less N than a stoichiometric face has was priced at whichever end of the semiconductor's range of chemical potentials favours it least", "AlGaN₂ is an ordered crystal, which stands for the alloy with equal parts", "the search could add or remove outer atoms, so the element that meets the contact needn't be the one that usually ends this face"], "caution": "Some of these results are doubtful; see the notes after them.", "electron_barrier_eV": 0.92, "hole_barrier_eV": 3.27, "hse06_band_gap_eV": 4.18, "interface_energy_J_per_m2": 1.5, "interface_energy_with_no_reservoir_J_per_m2": 2.82, "values_are": "means over the cells", "cells_without_a_result": 0, "barrier_standard_error_eV": 0.19, "barrier_standard_error_is": "from the 0.27 eV by which such a contact's cells usually scatter", "chemical_potentials_against_the_elements_eV": {"Al": -2.6, "Ga": -0.65, "N": -0.65, "Nb": -0.85, "B": -0.85}, "cells": [{"contact_face": "(021)", "contact_strains_percent": [0.9, -4.7], "area_angstrom2": 68.5, "formula": "Al32B41Ga32N71Nb48", "electron_barrier_eV": 0.91, "hole_barrier_eV": 3.28, "interface_energy_J_per_m2": 1.39, "rough_electron_barrier_at_the_opposite_face_eV": 2.01, "k_mesh": [4, 4, 1], "largest_force_eV_per_angstrom": 0.093, "relaxation_settled": true, "thickest_mixed_layer_angstrom": 0.0, "contact_atoms": 89, "contact_atoms_over_3.6_angstrom_from_the_semiconductors": 58, "structure_from_the_learned_potential": {"lattice_angstrom": [[6.291, 0.0, 0.0], [0.0, 10.896, 0.0], [1.535, -2.211, 36.535]], "species": ["Nb", "Nb", "Nb", "Nb", "Nb", "Nb", "Nb", "Nb", "B", "B", "B", "B", "B", "B", "B", "B", "Nb", "Nb", "Nb", "Nb", "Nb", "Nb", "Nb", "Nb", "N", "N", "B", "N", "N", "N", "N", "N", "Ga", "Ga", "Ga", "Ga", "Ga", "Ga", "Ga", "Ga", "N", "N", "N", "N", "N", "N", "N", "N", "Al", "Al", "Al", "Al", "Al", "Al", "Al", "Al", "N", "N", "N", "N", "N", "N", "N", "N", "Ga", "Ga", "Ga", "Ga", "Ga", "Ga", "Ga", "Ga", "N", "N", "N", "N", "N", "N", "N", "N", "Al", "Al", "Al", "Al", "Al", "Al", "Al", "Al", "N", "N", "N", "N", "N", "N", "N", "N", "Ga", "Ga", "Ga", "Ga", "Ga", "Ga", "Ga", "Ga", "N", "N", "N", "N", "N", "N", "N", "N", "Al", "Al", "Al", "Al", "Al", "Al", "Al", "Al", "N", "N", "N", "N", "N", "N", "N", "N", "Ga", "Ga", "Ga", "Ga", "Ga", "Ga", "Ga", "Ga", "N", "N", "N", "N", "N", "N", "N", "N", "Al", "Al", "Al", "Al", "Al", "Al", "Al", "Al", "N", "N", "N", "N", "N", "N", "N", "N", "Nb", "Nb", "Nb", "Nb", "Nb", "Nb", "Nb", "Nb", "B", "B", "B", "B", "B", "B", "B", "B", "Nb", "Nb", "Nb", "Nb", "Nb", "Nb", "Nb", "Nb", "B", "B", "B", "B", "B", "B", "B", "B", "Nb", "Nb", "Nb", "Nb", "Nb", "Nb", "Nb", "Nb", "B", "B", "B", "B", "B", "B", "B", "B", "Nb", "Nb", "Nb", "Nb", "Nb", "Nb", "Nb", "Nb", "B", "B", "B", "B", "B", "B", "B", "B"], "cartesian_positions_angstrom": [[3.186, 6.71, -13.757], [6.328, 6.709, -13.757], [1.613, 1.249, -13.705], [4.746, 1.246, -13.701], [1.605, 4.282, -13.482], [4.76, 4.282, -13.478], [6.327, 9.73, -13.464], [3.181, 9.727, -13.456], [6.318, 2.679, -12.69], [1.605, 8.147, -12.662], [4.76, 8.154, -12.648], [3.188, 2.711, -12.676], [1.606, 6.343, -12.111], [4.77, 6.356, -12.098], [6.314, 0.936, -12.041], [3.192, 0.932, -12.004], [3.189, 4.874, -11.132], [6.331, 4.888, -11.112], [4.763, 10.267, -10.982], [1.618, 10.255, -11.008], [3.178, 7.711, -10.965], [6.344, 7.716, -10.956], [1.613, 2.397, -10.908], [4.756, 2.38, -10.859], [1.608, 6.269, -10.344], [4.753, 6.279, -10.304], [3.206, 0.865, -10.189], [6.304, 9.409, -9.85], [6.315, 3.318, -9.804], [3.208, 9.29, -9.8], [3.164, 3.447, -9.769], [1.916, 0.859, -9.56], [6.294, 9.146, -7.948], [0.004, 3.564, -7.916], [3.159, 9.131, -7.902], [3.142, 3.586, -7.886], [1.583, 0.903, -7.719], [4.727, 6.357, -8.02], [1.58, 6.358, -7.969], [4.679, 0.903, -8.035], [6.293, 5.445, -7.396], [1.57, 8.168, -7.343], [3.157, 5.465, -7.378], [4.737, 8.152, -7.344], [4.716, 2.687, -7.258], [-0.051, 10.928, -7.249], [1.571, 2.746, -7.191], [3.193, 10.895, -7.177], [6.29, 5.448, -5.415], [1.572, 8.17, -5.402], [-0.023, 0.006, -5.352], [1.572, 2.738, -5.325], [3.153, 5.455, -5.409], [4.725, 8.162, -5.408], [3.166, 10.891, -5.318], [4.719, 2.711, -5.362], [4.723, 6.35, -4.85], [-0.0, 9.072, -4.834], [4.72, 0.914, -4.775], [-0.01, 3.648, -4.818], [1.572, 6.35, -4.857], [3.149, 9.057, -4.823], [1.568, 0.905, -4.806], [3.154, 3.649, -4.819], [4.718, 6.356, -2.846], [0.0, 9.08, -2.846], [4.718, 0.908, -2.846], [0.0, 3.632, -2.846], [1.573, 6.356, -2.846], [3.145, 9.08, -2.846], [1.573, 0.908, -2.846], [3.145, 3.632, -2.846], [6.291, 5.448, -2.178], [1.573, 8.172, -2.178], [0.0, 0.0, -2.178], [1.573, 2.724, -2.178], [3.145, 5.448, -2.178], [4.718, 8.172, -2.178], [3.145, 10.896, -2.178], [4.718, 2.724, -2.178], [6.291, 5.448, -0.286], [1.573, 8.172, -0.286], [0.0, 0.0, -0.286], [1.573, 2.724, -0.286], [3.145, 5.448, -0.286], [4.718, 8.172, -0.286], [3.145, 10.896, -0.286], [4.718, 2.724, -0.286], [4.718, 6.356, 0.286], [0.0, 9.08, 0.286], [4.718, 0.908, 0.286], [0.0, 3.632, 0.286], [1.573, 6.356, 0.286], [3.145, 9.08, 0.286], [1.573, 0.908, 0.286], [3.145, 3.632, 0.286], [4.718, 6.356, 2.252], [0.0, 9.08, 2.252], [4.718, 0.908, 2.252], [0.0, 3.632, 2.252], [1.573, 6.356, 2.252], [3.145, 9.08, 2.252], [1.573, 0.908, 2.252], [3.145, 3.632, 2.252], [6.291, 5.448, 2.919], [1.573, 8.172, 2.919], [0.0, 0.0, 2.919], [1.573, 2.724, 2.919], [3.145, 5.448, 2.919], [4.718, 8.172, 2.919], [3.145, 10.896, 2.919], [4.718, 2.724, 2.919], [6.292, 5.451, 4.797], [1.574, 8.173, 4.801], [0.001, -0.001, 4.805], [1.574, 2.723, 4.798], [3.147, 5.451, 4.797], [4.719, 8.173, 4.801], [3.147, 10.894, 4.805], [4.72, 2.723, 4.798], [4.719, 6.358, 5.402], [0.0, 9.071, 5.408], [4.718, 0.908, 5.394], [0.0, 3.638, 5.384], [1.573, 6.358, 5.402], [3.146, 9.071, 5.408], [1.573, 0.908, 5.394], [3.146, 3.638, 5.384], [3.146, 3.645, 7.317], [0.001, 3.645, 7.317], [1.573, 6.37, 7.34], [4.718, 6.37, 7.34], [1.573, 0.903, 7.34], [4.718, 0.903, 7.34], [0.0, 9.065, 7.356], [3.146, 9.065, 7.356], [1.573, 2.746, 8.002], [4.718, 2.746, 8.002], [3.145, 10.879, 8.016], [-0.0, 10.879, 8.016], [3.146, 5.464, 8.038], [0.0, 5.464, 8.038], [1.572, 8.159, 8.084], [4.718, 8.159, 8.084], [4.72, 2.735, 9.857], [1.575, 2.735, 9.857], [0.001, 5.412, 9.879], [3.146, 5.412, 9.879], [0.001, 10.892, 9.884], [3.147, 10.892, 9.884], [1.574, 8.178, 9.958], [4.719, 8.178, 9.958], [1.574, 0.933, 10.37], [4.719, 0.933, 10.37], [3.145, 9.052, 10.566], [0.0, 9.052, 10.566], [0.002, 3.654, 10.55], [3.147, 3.654, 10.55], [4.719, 6.311, 10.658], [1.573, 6.311, 10.658], [1.572, 1.102, 12.435], [4.717, 1.102, 12.435], [3.144, 6.722, 12.405], [6.289, 6.722, 12.405], [1.565, 4.111, 12.409], [4.71, 4.111, 12.409], [6.29, 9.595, 12.658], [3.144, 9.595, 12.658], [6.285, 2.582, 13.501], [3.14, 2.582, 13.501], [4.715, 8.074, 13.561], [1.57, 8.074, 13.561], [4.715, 6.287, 14.125], [1.569, 6.287, 14.125], [6.288, 0.821, 14.201], [3.142, 0.821, 14.201], [3.142, 4.697, 14.951], [6.288, 4.697, 14.951], [1.569, 10.147, 15.04], [4.714, 10.147, 15.04], [1.568, 2.287, 15.236], [4.714, 2.287, 15.236], [3.142, 7.709, 15.249], [6.287, 7.709, 15.249], [3.142, 0.713, 16.1], [6.287, 0.713, 16.1], [1.569, 6.126, 16.055], [4.714, 6.126, 16.055], [3.142, 9.831, 16.806], [6.288, 9.831, 16.806], [1.57, 4.386, 16.745], [4.715, 4.386, 16.745], [3.143, 2.819, 17.608], [6.288, 2.819, 17.608], [1.57, 8.256, 17.633], [4.715, 8.256, 17.633], [3.142, 5.83, 17.818], [6.288, 5.83, 17.818], [1.569, 0.392, 17.854], [4.715, 0.392, 17.854], [3.142, 9.709, 18.69], [6.287, 9.709, 18.69], [1.57, 4.265, 18.663], [4.715, 4.265, 18.664], [3.143, 7.948, 19.386], [6.288, 7.948, 19.387], [1.57, 2.498, 19.366], [4.716, 2.499, 19.367], [3.143, 0.928, 20.22], [6.288, 0.928, 20.219], [1.57, 6.376, 20.214], [4.716, 6.376, 20.215], [3.143, 3.95, 20.419], [6.289, 3.95, 20.419], [1.57, 9.395, 20.443], [4.715, 9.396, 20.443], [3.143, 7.824, 21.285], [6.287, 7.826, 21.288], [1.57, 2.38, 21.268], [4.716, 2.382, 21.272], [3.144, 6.077, 21.968], [6.289, 6.082, 21.974], [1.568, 0.612, 21.972], [4.717, 0.623, 21.975]]}, "structure_relaxed_in_r2scan": {"lattice_angstrom": [[6.291, 0.0, 0.0], [0.0, 10.896, 0.0], [1.501, -2.217, 36.569]], "species": ["Nb", "Nb", "Nb", "Nb", "Nb", "Nb", "Nb", "Nb", "B", "B", "B", "B", "B", "B", "B", "B", "Nb", "Nb", "Nb", "Nb", "Nb", "Nb", "Nb", "Nb", "N", "N", "B", "N", "N", "N", "N", "N", "Ga", "Ga", "Ga", "Ga", "Ga", "Ga", "Ga", "Ga", "N", "N", "N", "N", "N", "N", "N", "N", "Al", "Al", "Al", "Al", "Al", "Al", "Al", "Al", "N", "N", "N", "N", "N", "N", "N", "N", "Ga", "Ga", "Ga", "Ga", "Ga", "Ga", "Ga", "Ga", "N", "N", "N", "N", "N", "N", "N", "N", "Al", "Al", "Al", "Al", "Al", "Al", "Al", "Al", "N", "N", "N", "N", "N", "N", "N", "N", "Ga", "Ga", "Ga", "Ga", "Ga", "Ga", "Ga", "Ga", "N", "N", "N", "N", "N", "N", "N", "N", "Al", "Al", "Al", "Al", "Al", "Al", "Al", "Al", "N", "N", "N", "N", "N", "N", "N", "N", "Ga", "Ga", "Ga", "Ga", "Ga", "Ga", "Ga", "Ga", "N", "N", "N", "N", "N", "N", "N", "N", "Al", "Al", "Al", "Al", "Al", "Al", "Al", "Al", "N", "N", "N", "N", "N", "N", "N", "N", "Nb", "Nb", "Nb", "Nb", "Nb", "Nb", "Nb", "Nb", "B", "B", "B", "B", "B", "B", "B", "B", "Nb", "Nb", "Nb", "Nb", "Nb", "Nb", "Nb", "Nb", "B", "B", "B", "B", "B", "B", "B", "B", "Nb", "Nb", "Nb", "Nb", "Nb", "Nb", "Nb", "Nb", "B", "B", "B", "B", "B", "B", "B", "B", "Nb", "Nb", "Nb", "Nb", "Nb", "Nb", "Nb", "Nb", "B", "B", "B", "B", "B", "B", "B", "B"], "cartesian_positions_angstrom": [[3.22, 6.707, -13.849], [6.364, 6.706, -13.861], [1.645, 1.247, -13.736], [4.781, 1.249, -13.738], [1.641, 4.277, -13.544], [4.787, 4.282, -13.547], [6.362, 9.709, -13.513], [3.214, 9.699, -13.516], [6.35, 2.682, -12.735], [1.64, 8.13, -12.72], [4.795, 8.135, -12.715], [3.218, 2.722, -12.74], [1.639, 6.377, -12.308], [4.805, 6.381, -12.297], [6.335, 0.945, -12.068], [3.232, 0.934, -12.023], [3.218, 4.937, -11.141], [6.36, 4.959, -11.15], [4.8, 10.227, -11.031], [1.649, 10.253, -11.032], [3.217, 7.71, -10.988], [6.374, 7.698, -10.993], [1.628, 2.425, -10.946], [4.788, 2.455, -10.939], [1.623, 6.322, -10.066], [4.753, 6.32, -10.089], [3.289, 0.887, -10.176], [6.33, 9.412, -9.856], [6.337, 3.35, -9.827], [3.209, 9.28, -9.813], [3.199, 3.488, -9.804], [1.978, 0.884, -9.593], [6.295, 9.128, -7.952], [0.008, 3.585, -7.928], [3.152, 9.109, -7.91], [3.142, 3.608, -7.91], [1.59, 0.908, -7.765], [4.728, 6.346, -8.053], [1.582, 6.346, -8.049], [4.66, 0.904, -7.992], [6.297, 5.44, -7.349], [1.568, 8.163, -7.323], [3.155, 5.459, -7.333], [4.736, 8.156, -7.322], [4.716, 2.702, -7.253], [-0.04, 10.933, -7.262], [1.577, 2.74, -7.198], [3.172, 10.882, -7.17], [6.29, 5.453, -5.43], [1.57, 8.166, -5.416], [-0.019, 0.004, -5.37], [1.573, 2.74, -5.339], [3.15, 5.46, -5.422], [4.725, 8.162, -5.416], [3.159, 10.885, -5.324], [4.718, 2.72, -5.371], [4.723, 6.357, -4.821], [0.0, 9.078, -4.813], [4.719, 0.914, -4.771], [-0.007, 3.646, -4.798], [1.572, 6.356, -4.826], [3.148, 9.058, -4.799], [1.568, 0.906, -4.79], [3.152, 3.648, -4.798], [4.718, 6.356, -2.846], [0.0, 9.08, -2.846], [4.718, 0.908, -2.846], [0.0, 3.632, -2.846], [1.573, 6.356, -2.846], [3.145, 9.08, -2.846], [1.573, 0.908, -2.846], [3.145, 3.632, -2.846], [6.291, 5.448, -2.178], [1.573, 8.172, -2.178], [0.0, 0.0, -2.178], [1.573, 2.724, -2.178], [3.145, 5.448, -2.178], [4.718, 8.172, -2.178], [3.145, 10.896, -2.178], [4.718, 2.724, -2.178], [6.291, 5.448, -0.286], [1.573, 8.172, -0.286], [0.0, 0.0, -0.286], [1.573, 2.724, -0.286], [3.145, 5.448, -0.286], [4.718, 8.172, -0.286], [3.145, 10.896, -0.286], [4.718, 2.724, -0.286], [4.718, 6.356, 0.286], [0.0, 9.08, 0.286], [4.718, 0.908, 0.286], [0.0, 3.632, 0.286], [1.573, 6.356, 0.286], [3.145, 9.08, 0.286], [1.573, 0.908, 0.286], [3.145, 3.632, 0.286], [4.718, 6.356, 2.252], [0.0, 9.08, 2.252], [4.718, 0.908, 2.252], [0.0, 3.632, 2.252], [1.573, 6.356, 2.252], [3.145, 9.08, 2.252], [1.573, 0.908, 2.252], [3.145, 3.632, 2.252], [6.291, 5.448, 2.919], [1.573, 8.172, 2.919], [0.0, 0.0, 2.919], [1.573, 2.724, 2.919], [3.145, 5.448, 2.919], [4.718, 8.172, 2.919], [3.145, 10.896, 2.919], [4.718, 2.724, 2.919], [6.291, 5.452, 4.805], [1.573, 8.175, 4.81], [0.0, -0.001, 4.815], [1.573, 2.722, 4.806], [3.145, 5.452, 4.805], [4.718, 8.175, 4.81], [3.145, 10.895, 4.815], [4.718, 2.722, 4.806], [4.718, 6.359, 5.393], [-0.0, 9.076, 5.401], [4.718, 0.91, 5.392], [0.0, 3.639, 5.377], [1.573, 6.359, 5.393], [3.145, 9.075, 5.401], [1.573, 0.91, 5.392], [3.145, 3.639, 5.377], [3.145, 3.642, 7.323], [0.0, 3.642, 7.323], [1.572, 6.371, 7.346], [4.718, 6.371, 7.346], [1.573, 0.899, 7.357], [4.718, 0.899, 7.357], [-0.0, 9.07, 7.367], [3.145, 9.07, 7.367], [1.573, 2.744, 7.981], [4.718, 2.744, 7.98], [3.145, 10.883, 8.007], [0.0, 10.883, 8.007], [3.145, 5.458, 8.01], [0.0, 5.458, 8.011], [1.572, 8.162, 8.052], [4.718, 8.162, 8.053], [4.718, 2.734, 9.856], [1.573, 2.734, 9.859], [0.0, 5.419, 9.881], [3.145, 5.419, 9.879], [-0.001, 10.89, 9.911], [3.146, 10.887, 9.911], [1.573, 8.171, 9.959], [4.718, 8.171, 9.959], [1.574, 0.936, 10.354], [4.717, 0.938, 10.352], [3.145, 9.048, 10.528], [-0.0, 9.049, 10.529], [-0.001, 3.656, 10.518], [3.146, 3.657, 10.517], [4.718, 6.324, 10.594], [1.573, 6.324, 10.593], [1.57, 1.074, 12.43], [4.717, 1.068, 12.433], [3.146, 6.659, 12.431], [6.289, 6.651, 12.434], [1.567, 4.004, 12.433], [4.721, 4.016, 12.43], [6.287, 9.532, 12.647], [3.148, 9.532, 12.654], [6.289, 2.53, 13.518], [3.144, 2.531, 13.517], [4.718, 8.01, 13.571], [1.571, 8.01, 13.571], [4.716, 6.25, 14.15], [1.573, 6.256, 14.153], [6.289, 0.783, 14.196], [3.144, 0.784, 14.196], [3.145, 4.663, 14.957], [6.29, 4.664, 14.957], [1.571, 10.128, 15.028], [4.717, 10.127, 15.03], [1.572, 2.252, 15.226], [4.717, 2.252, 15.227], [3.145, 7.676, 15.239], [6.29, 7.675, 15.238], [3.144, 0.675, 16.093], [6.289, 0.675, 16.094], [1.572, 6.093, 16.046], [4.717, 6.09, 16.044], [3.144, 9.812, 16.781], [6.29, 9.812, 16.781], [1.572, 4.354, 16.727], [4.717, 4.355, 16.726], [3.144, 2.799, 17.603], [6.29, 2.8, 17.602], [1.572, 8.25, 17.62], [4.717, 8.25, 17.621], [3.145, 5.803, 17.8], [6.289, 5.802, 17.8], [1.571, 0.362, 17.827], [4.717, 0.36, 17.829], [3.143, 9.696, 18.682], [6.29, 9.697, 18.683], [1.572, 4.25, 18.644], [4.717, 4.25, 18.645], [3.143, 7.938, 19.356], [6.29, 7.94, 19.357], [1.571, 2.467, 19.346], [4.716, 2.47, 19.346], [3.144, 0.92, 20.214], [6.288, 0.922, 20.214], [1.572, 6.373, 20.191], [4.716, 6.374, 20.195], [3.144, 3.927, 20.381], [6.289, 3.928, 20.38], [1.572, 9.374, 20.431], [4.715, 9.37, 20.43], [3.144, 7.814, 21.278], [6.29, 7.817, 21.283], [1.571, 2.372, 21.255], [4.717, 2.377, 21.254], [3.143, 6.096, 21.923], [6.291, 6.092, 21.921], [1.568, 0.597, 21.952], [4.715, 0.6, 21.963]]}}, {"contact_face": "(021)", "contact_strains_percent": [0.9, -4.7], "area_angstrom2": 68.5, "formula": "Al32B40Ga32N71Nb49", "electron_barrier_eV": 0.93, "hole_barrier_eV": 3.25, "interface_energy_J_per_m2": 1.6, "rough_electron_barrier_at_the_opposite_face_eV": 1.9, "k_mesh": [4, 4, 1], "largest_force_eV_per_angstrom": 0.173, "relaxation_settled": true, "thickest_mixed_layer_angstrom": 0.4, "contact_atoms": 89, "contact_atoms_over_3.6_angstrom_from_the_semiconductors": 60, "structure_from_the_learned_potential": {"lattice_angstrom": [[6.291, 0.0, 0.0], [0.0, 10.896, 0.0], [3.126, 0.293, 36.698]], "species": ["Nb", "Nb", "Nb", "Nb", "Nb", "Nb", "Nb", "Nb", "B", "B", "B", "B", "B", "B", "B", "B", "Nb", "Nb", "Nb", "Nb", "Nb", "Nb", "Nb", "Nb", "N", "N", "N", "N", "N", "N", "N", "Nb", "Ga", "Ga", "Ga", "Ga", "Ga", "N", "N", "N", "N", "Ga", "Ga", "N", "N", "N", "N", "Ga", "Al", "Al", "Al", "Al", "Al", "Al", "Al", "Al", "N", "N", "N", "N", "N", "N", "N", "N", "Ga", "Ga", "Ga", "Ga", "Ga", "Ga", "Ga", "Ga", "N", "N", "N", "N", "N", "N", "N", "N", "Al", "Al", "Al", "Al", "Al", "Al", "Al", "Al", "N", "N", "N", "N", "N", "N", "N", "N", "Ga", "Ga", "Ga", "Ga", "Ga", "Ga", "Ga", "Ga", "N", "N", "N", "N", "N", "N", "N", "N", "Al", "Al", "Al", "Al", "Al", "Al", "Al", "Al", "N", "N", "N", "N", "N", "N", "N", "N", "Ga", "Ga", "Ga", "Ga", "Ga", "Ga", "Ga", "Ga", "N", "N", "N", "N", "N", "N", "N", "N", "Al", "Al", "Al", "Al", "Al", "Al", "Al", "Al", "N", "N", "N", "N", "N", "N", "N", "N", "Nb", "Nb", "Nb", "Nb", "Nb", "Nb", "Nb", "Nb", "B", "B", "B", "B", "B", "B", "B", "B", "Nb", "Nb", "Nb", "Nb", "Nb", "Nb", "Nb", "Nb", "B", "B", "B", "B", "B", "B", "B", "B", "Nb", "Nb", "Nb", "Nb", "Nb", "Nb", "Nb", "Nb", "B", "B", "B", "B", "B", "B", "B", "B", "Nb", "Nb", "Nb", "Nb", "Nb", "Nb", "Nb", "Nb", "B", "B", "B", "B", "B", "B", "B", "B"], "cartesian_positions_angstrom": [[1.598, 3.188, -13.947], [3.152, 8.664, -13.901], [4.739, 3.185, -13.944], [0.036, 8.67, -13.884], [4.739, 0.196, -13.633], [1.589, 0.185, -13.615], [0.012, 5.612, -13.609], [3.175, 5.617, -13.606], [4.752, 7.269, -12.928], [1.589, 7.213, -12.852], [0.029, 1.77, -12.79], [3.156, 1.767, -12.78], [0.043, 3.52, -12.359], [4.716, 8.97, -12.252], [3.157, 3.52, -12.339], [1.607, 8.934, -12.125], [3.223, 10.54, -11.209], [4.757, 4.86, -11.119], [1.589, 4.94, -11.13], [-0.022, 10.499, -11.124], [4.756, 2.207, -11.061], [3.251, 7.431, -11.143], [1.593, 2.168, -11.026], [-0.051, 7.488, -11.075], [0.027, 3.586, -10.073], [3.157, 3.579, -10.086], [4.676, 0.529, -9.932], [4.701, 6.506, -9.923], [1.624, 0.353, -9.862], [1.62, 6.683, -9.854], [-0.237, 9.041, -9.63], [1.728, 8.869, -9.636], [4.726, 0.886, -8.016], [4.712, 6.348, -8.009], [1.578, 6.329, -7.943], [1.578, 0.845, -7.963], [6.154, 9.123, -7.714], [4.723, 2.717, -7.386], [1.558, 8.204, -7.287], [1.578, 2.695, -7.389], [3.176, 10.964, -7.195], [3.149, 3.614, -8.092], [6.299, 3.617, -8.084], [6.286, 5.433, -7.343], [3.152, 5.425, -7.336], [6.274, 0.046, -7.217], [4.715, 8.082, -7.129], [3.256, 9.131, -7.606], [6.29, 5.427, -5.42], [1.564, 8.166, -5.355], [-0.004, 0.036, -5.336], [1.575, 2.729, -5.445], [3.149, 5.425, -5.416], [4.724, 8.127, -5.263], [3.153, 10.943, -5.312], [4.721, 2.731, -5.446], [4.719, 6.315, -4.802], [0.001, 9.088, -4.81], [4.723, 0.935, -4.796], [0.004, 3.623, -4.853], [1.573, 6.349, -4.845], [3.142, 9.086, -4.822], [1.571, 0.928, -4.806], [3.145, 3.621, -4.851], [4.718, 6.356, -2.846], [0.0, 9.08, -2.846], [4.718, 0.908, -2.846], [0.0, 3.632, -2.846], [1.573, 6.356, -2.846], [3.145, 9.08, -2.846], [1.573, 0.908, -2.846], [3.145, 3.632, -2.846], [6.291, 5.448, -2.178], [1.573, 8.172, -2.178], [0.0, 0.0, -2.178], [1.573, 2.724, -2.178], [3.145, 5.448, -2.178], [4.718, 8.172, -2.178], [3.145, 10.896, -2.178], [4.718, 2.724, -2.178], [6.291, 5.448, -0.286], [1.573, 8.172, -0.286], [0.0, 0.0, -0.286], [1.573, 2.724, -0.286], [3.145, 5.448, -0.286], [4.718, 8.172, -0.286], [3.145, 10.896, -0.286], [4.718, 2.724, -0.286], [4.718, 6.356, 0.286], [0.0, 9.08, 0.286], [4.718, 0.908, 0.286], [0.0, 3.632, 0.286], [1.573, 6.356, 0.286], [3.145, 9.08, 0.286], [1.573, 0.908, 0.286], [3.145, 3.632, 0.286], [4.718, 6.356, 2.252], [0.0, 9.08, 2.252], [4.718, 0.908, 2.252], [0.0, 3.632, 2.252], [1.573, 6.356, 2.252], [3.145, 9.08, 2.252], [1.573, 0.908, 2.252], [3.145, 3.632, 2.252], [6.291, 5.448, 2.919], [1.573, 8.172, 2.919], [0.0, 0.0, 2.919], [1.573, 2.724, 2.919], [3.145, 5.448, 2.919], [4.718, 8.172, 2.919], [3.145, 10.896, 2.919], [4.718, 2.724, 2.919], [6.292, 5.45, 4.805], [1.574, 8.168, 4.803], [0.002, 0.001, 4.798], [1.574, 2.727, 4.797], [3.147, 5.45, 4.805], [4.719, 8.168, 4.803], [3.147, 10.897, 4.798], [4.72, 2.727, 4.797], [4.718, 6.349, 5.412], [0.0, 9.08, 5.385], [4.719, 0.915, 5.388], [0.0, 3.632, 5.402], [1.573, 6.349, 5.412], [3.146, 9.08, 5.385], [1.573, 0.915, 5.388], [3.146, 3.632, 5.402], [4.719, 0.924, 7.324], [1.573, 0.924, 7.324], [3.146, 3.64, 7.341], [0.0, 3.64, 7.341], [3.146, 9.077, 7.324], [0.0, 9.077, 7.324], [1.573, 6.341, 7.368], [4.718, 6.341, 7.368], [3.146, 0.015, 7.995], [0.0, 0.015, 7.995], [4.718, 8.17, 8.012], [1.572, 8.17, 8.012], [1.573, 2.743, 8.054], [4.718, 2.743, 8.054], [3.145, 5.425, 8.079], [6.29, 5.425, 8.079], [0.002, 10.886, 9.844], [3.148, 10.886, 9.844], [4.72, 8.2, 9.879], [1.574, 8.2, 9.879], [1.574, 2.692, 9.904], [4.719, 2.692, 9.904], [3.146, 5.428, 9.952], [0.001, 5.428, 9.952], [0.001, 9.112, 10.433], [3.147, 9.112, 10.433], [1.573, 6.351, 10.468], [4.719, 6.351, 10.468], [1.575, 0.915, 10.523], [4.72, 0.915, 10.523], [3.146, 3.566, 10.709], [6.291, 3.566, 10.709], [-0.001, 1.355, 12.309], [3.145, 1.355, 12.309], [4.719, 6.742, 12.509], [1.574, 6.742, 12.509], [3.146, 9.193, 12.532], [0.001, 9.193, 12.532], [1.578, 3.889, 12.577], [4.724, 3.889, 12.577], [1.57, 10.809, 13.463], [4.716, 10.809, 13.463], [0.001, 5.376, 13.578], [3.146, 5.376, 13.578], [1.571, 1.708, 14.103], [4.717, 1.708, 14.103], [3.146, 7.143, 14.223], [0.001, 7.143, 14.223], [3.145, 3.265, 14.968], [-0.0, 3.265, 14.968], [4.718, 8.729, 15.01], [1.572, 8.729, 15.01], [3.144, 0.267, 15.184], [6.289, 0.267, 15.184], [1.572, 5.695, 15.282], [4.718, 5.695, 15.282], [1.572, 1.828, 16.047], [4.717, 1.828, 16.047], [3.144, 7.281, 16.107], [6.29, 7.281, 16.107], [1.573, 3.583, 16.763], [4.718, 3.583, 16.763], [3.146, 9.041, 16.788], [0.0, 9.041, 16.788], [1.573, 10.614, 17.602], [4.718, 10.615, 17.602], [3.146, 5.151, 17.63], [0.0, 5.151, 17.63], [1.573, 7.589, 17.852], [4.718, 7.589, 17.852], [3.145, 2.134, 17.813], [-0.0, 2.134, 17.813], [1.573, 3.698, 18.672], [4.718, 3.698, 18.672], [3.145, 9.168, 18.674], [6.29, 9.168, 18.674], [1.574, 5.479, 19.377], [4.719, 5.477, 19.378], [3.146, 10.922, 19.364], [0.0, 10.921, 19.364], [1.573, 1.593, 20.198], [4.718, 1.593, 20.2], [3.148, 7.046, 20.229], [-0.001, 7.044, 20.228], [1.574, 9.482, 20.427], [4.717, 9.48, 20.425], [3.147, 4.026, 20.422], [0.001, 4.027, 20.424], [1.574, 5.595, 21.285], [4.719, 5.593, 21.293], [3.146, 0.152, 21.276], [6.288, 0.151, 21.278], [1.578, 7.364, 21.963], [4.717, 7.346, 21.99], [3.15, 1.888, 21.948], [-0.002, 1.883, 21.953]]}, "structure_relaxed_in_r2scan": {"lattice_angstrom": [[6.291, 0.0, 0.0], [0.0, 10.896, 0.0], [3.164, 0.214, 36.651]], "species": ["Nb", "Nb", "Nb", "Nb", "Nb", "Nb", "Nb", "Nb", "B", "B", "B", "B", "B", "B", "B", "B", "Nb", "Nb", "Nb", "Nb", "Nb", "Nb", "Nb", "Nb", "N", "N", "N", "N", "N", "N", "N", "Nb", "Ga", "Ga", "Ga", "Ga", "Ga", "N", "N", "N", "N", "Ga", "Ga", "N", "N", "N", "N", "Ga", "Al", "Al", "Al", "Al", "Al", "Al", "Al", "Al", "N", "N", "N", "N", "N", "N", "N", "N", "Ga", "Ga", "Ga", "Ga", "Ga", "Ga", "Ga", "Ga", "N", "N", "N", "N", "N", "N", "N", "N", "Al", "Al", "Al", "Al", "Al", "Al", "Al", "Al", "N", "N", "N", "N", "N", "N", "N", "N", "Ga", "Ga", "Ga", "Ga", "Ga", "Ga", "Ga", "Ga", "N", "N", "N", "N", "N", "N", "N", "N", "Al", "Al", "Al", "Al", "Al", "Al", "Al", "Al", "N", "N", "N", "N", "N", "N", "N", "N", "Ga", "Ga", "Ga", "Ga", "Ga", "Ga", "Ga", "Ga", "N", "N", "N", "N", "N", "N", "N", "N", "Al", "Al", "Al", "Al", "Al", "Al", "Al", "Al", "N", "N", "N", "N", "N", "N", "N", "N", "Nb", "Nb", "Nb", "Nb", "Nb", "Nb", "Nb", "Nb", "B", "B", "B", "B", "B", "B", "B", "B", "Nb", "Nb", "Nb", "Nb", "Nb", "Nb", "Nb", "Nb", "B", "B", "B", "B", "B", "B", "B", "B", "Nb", "Nb", "Nb", "Nb", "Nb", "Nb", "Nb", "Nb", "B", "B", "B", "B", "B", "B", "B", "B", "Nb", "Nb", "Nb", "Nb", "Nb", "Nb", "Nb", "Nb", "B", "B", "B", "B", "B", "B", "B", "B"], "cartesian_positions_angstrom": [[1.557, 3.19, -13.91], [3.116, 8.643, -13.864], [4.695, 3.186, -13.91], [-0.01, 8.65, -13.852], [4.7, 0.19, -13.612], [1.55, 0.186, -13.607], [-0.018, 5.6, -13.629], [3.127, 5.603, -13.635], [4.714, 7.208, -12.881], [1.552, 7.185, -12.84], [-0.017, 1.754, -12.78], [3.122, 1.753, -12.772], [-0.0, 3.503, -12.359], [4.664, 8.95, -12.196], [3.112, 3.508, -12.334], [1.567, 8.946, -12.105], [3.211, 10.571, -11.174], [4.707, 4.924, -11.208], [1.538, 4.98, -11.17], [-0.071, 10.514, -11.125], [4.718, 2.217, -11.028], [3.21, 7.413, -11.097], [1.562, 2.12, -11.026], [-0.103, 7.475, -11.05], [-0.022, 3.598, -10.096], [3.103, 3.591, -10.104], [4.674, 0.546, -9.916], [4.682, 6.483, -9.897], [1.584, 0.341, -9.837], [1.574, 6.663, -9.839], [-0.322, 9.032, -9.613], [1.647, 8.897, -9.696], [4.715, 0.88, -7.986], [4.707, 6.362, -7.986], [1.568, 6.367, -7.932], [1.589, 0.819, -7.944], [6.16, 9.109, -7.705], [4.713, 2.726, -7.384], [1.567, 8.227, -7.289], [1.57, 2.695, -7.386], [3.184, 10.924, -7.195], [3.134, 3.626, -8.075], [6.29, 3.624, -8.084], [6.283, 5.424, -7.332], [3.139, 5.423, -7.329], [6.269, 0.044, -7.203], [4.709, 8.08, -7.108], [3.355, 9.127, -7.904], [6.288, 5.434, -5.421], [1.582, 8.187, -5.391], [-0.005, 0.031, -5.336], [1.571, 2.722, -5.451], [3.144, 5.432, -5.421], [4.708, 8.142, -5.276], [3.156, 10.911, -5.341], [4.718, 2.729, -5.449], [4.715, 6.319, -4.787], [0.002, 9.09, -4.788], [4.719, 0.936, -4.784], [0.002, 3.622, -4.836], [1.574, 6.358, -4.831], [3.142, 9.087, -4.774], [1.577, 0.926, -4.796], [3.141, 3.622, -4.838], [4.718, 6.356, -2.846], [0.0, 9.08, -2.846], [4.718, 0.908, -2.846], [0.0, 3.632, -2.846], [1.573, 6.356, -2.846], [3.145, 9.08, -2.846], [1.573, 0.908, -2.846], [3.145, 3.632, -2.846], [6.291, 5.448, -2.178], [1.573, 8.172, -2.178], [0.0, 0.0, -2.178], [1.573, 2.724, -2.178], [3.145, 5.448, -2.178], [4.718, 8.172, -2.178], [3.145, 10.896, -2.178], [4.718, 2.724, -2.178], [6.291, 5.448, -0.286], [1.573, 8.172, -0.286], [0.0, 0.0, -0.286], [1.573, 2.724, -0.286], [3.145, 5.448, -0.286], [4.718, 8.172, -0.286], [3.145, 10.896, -0.286], [4.718, 2.724, -0.286], [4.718, 6.356, 0.286], [0.0, 9.08, 0.286], [4.718, 0.908, 0.286], [0.0, 3.632, 0.286], [1.573, 6.356, 0.286], [3.145, 9.08, 0.286], [1.573, 0.908, 0.286], [3.145, 3.632, 0.286], [4.718, 6.356, 2.252], [0.0, 9.08, 2.252], [4.718, 0.908, 2.252], [0.0, 3.632, 2.252], [1.573, 6.356, 2.252], [3.145, 9.08, 2.252], [1.573, 0.908, 2.252], [3.145, 3.632, 2.252], [6.291, 5.448, 2.919], [1.573, 8.172, 2.919], [0.0, 0.0, 2.919], [1.573, 2.724, 2.919], [3.145, 5.448, 2.919], [4.718, 8.172, 2.919], [3.145, 10.896, 2.919], [4.718, 2.724, 2.919], [6.292, 5.45, 4.813], [1.573, 8.17, 4.811], [0.001, 0.001, 4.806], [1.573, 2.728, 4.805], [3.145, 5.451, 4.813], [4.718, 8.168, 4.811], [3.145, 10.898, 4.807], [4.718, 2.726, 4.805], [4.718, 6.35, 5.404], [-0.001, 9.082, 5.379], [4.718, 0.915, 5.384], [-0.001, 3.631, 5.395], [1.572, 6.352, 5.404], [3.146, 9.083, 5.378], [1.572, 0.917, 5.384], [3.146, 3.632, 5.395], [4.718, 0.922, 7.335], [1.573, 0.922, 7.334], [3.145, 3.637, 7.348], [-0.0, 3.637, 7.348], [3.145, 9.073, 7.333], [0.0, 9.073, 7.333], [1.573, 6.343, 7.375], [4.718, 6.343, 7.375], [3.145, 0.011, 7.977], [-0.0, 0.011, 7.977], [4.718, 8.17, 7.991], [1.573, 8.17, 7.991], [1.573, 2.737, 8.036], [4.718, 2.738, 8.036], [3.145, 5.426, 8.05], [6.291, 5.426, 8.049], [0.0, 10.876, 9.85], [3.145, 10.876, 9.849], [4.718, 8.205, 9.888], [1.573, 8.205, 9.888], [1.572, 2.699, 9.918], [4.718, 2.699, 9.918], [3.145, 5.417, 9.954], [0.001, 5.417, 9.954], [0.0, 9.104, 10.405], [3.145, 9.105, 10.404], [1.573, 6.35, 10.436], [4.719, 6.35, 10.434], [1.573, 0.918, 10.493], [4.718, 0.918, 10.493], [3.145, 3.58, 10.663], [6.29, 3.58, 10.661], [0.0, 1.298, 12.33], [3.143, 1.296, 12.33], [4.72, 6.731, 12.482], [1.572, 6.735, 12.487], [3.15, 9.198, 12.553], [-0.005, 9.197, 12.552], [1.572, 3.864, 12.608], [4.717, 3.865, 12.608], [1.571, 10.782, 13.49], [4.717, 10.782, 13.493], [0.0, 5.348, 13.584], [3.145, 5.348, 13.584], [1.572, 1.653, 14.126], [4.717, 1.653, 14.125], [3.146, 7.111, 14.212], [0.001, 7.11, 14.214], [3.142, 3.216, 14.963], [-0.002, 3.215, 14.963], [4.718, 8.677, 15.006], [1.573, 8.678, 15.004], [3.144, 0.222, 15.185], [6.29, 0.222, 15.185], [1.573, 5.65, 15.26], [4.719, 5.651, 15.26], [1.571, 1.787, 16.037], [4.717, 1.786, 16.04], [3.145, 7.241, 16.084], [6.292, 7.242, 16.084], [1.572, 3.53, 16.742], [4.717, 3.529, 16.741], [3.145, 8.981, 16.767], [-0.0, 8.982, 16.767], [1.573, 10.547, 17.589], [4.717, 10.546, 17.588], [3.144, 5.086, 17.614], [-0.001, 5.085, 17.614], [1.573, 7.535, 17.818], [4.718, 7.533, 17.819], [3.145, 2.078, 17.794], [0.0, 2.077, 17.794], [1.573, 3.628, 18.646], [4.718, 3.628, 18.65], [3.145, 9.102, 18.659], [6.291, 9.101, 18.659], [1.572, 5.416, 19.349], [4.717, 5.414, 19.348], [3.146, 10.849, 19.339], [-0.001, 10.848, 19.342], [1.572, 1.518, 20.186], [4.717, 1.516, 20.188], [3.147, 6.966, 20.205], [-0.002, 6.966, 20.202], [1.574, 9.413, 20.409], [4.718, 9.412, 20.408], [3.148, 3.957, 20.386], [0.001, 3.955, 20.385], [1.574, 5.509, 21.253], [4.717, 5.51, 21.255], [3.147, 0.079, 21.262], [6.293, 0.076, 21.266], [1.574, 7.28, 21.937], [4.713, 7.276, 21.954], [3.144, 1.801, 21.918], [-0.002, 1.799, 21.921]]}}], "notes_on_the_results": {"notes": ["in cells 1 and 2 the two interfaces together hold much more N than the semiconductor's formula gives, as the search could add and remove atoms; a real contact with less N to draw on could have another barrier", "the search could add or remove atoms at the chemical potentials given, as if from a reservoir, and the interface energy includes what that gained; had the two crystals been their only source, with pure elements left over or the alloy's proportions shifted, the same cells would give 2.82 J/m², or less if those elements reacted in turn"]}, "run_times": ["structure search with the learned potential PET-MAD, 5 runs (186 to 224 atoms): 888 to 1,475 s each on 16 vCPUs (AMD EPYC).", "r²SCAN relaxation in our DFT code, 2 runs (224 atoms): 557 to 603 s each on 16 vCPUs (AMD EPYC).", "r²SCAN single point in our DFT code (224 atoms): 1,130 s on 16 vCPUs (AMD EPYC).", "r²SCAN single point in our DFT code (224 atoms): 253 s on 16 vCPUs (AMD EPYC)."]}